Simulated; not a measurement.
{"series": "on α-cristobalite SiO₂(101) with 4.9 single silanols per nm²: first a precursor of Hf binds at O–H and loses Cl as HCl; and in this step H₂O replaces the grafted group's Cl with OH, releasing HCl", "what_changes": "the rest of the precursor", "about": "These values are gathered from the members' own records, and the series may have further members that aren't given here. A pair of members is compared in the methods that have both. The methods disagree on it if two put it in opposite orders, each by more than any stated margin, and it's otherwise too close to tell if one is within that margin. Signs are counted likewise. A percentage is null where the mean size is within the margin. Agreement between methods doesn't show that they're right.", "quantities": [{"quantity": "the barrier from the lowest earlier minimum on the surface to the saddle, in eV", "methods_and_checks": ["Plane-wave PAW DFT on slabs in the DFT code, with no zero-point terms. A learned potential proposed the structures, r²SCAN+rVV10 converged them, and any other method is a single point on those. This sort of step missed our check against measurements. Against 4 measured apparent activation energies, of silanes with silica's OH and of water with Al–CH₃, with zero-point terms added, r²SCAN+rVV10 was off by 0.27 eV on average (31% of their mean size), and too low in 2. On the same structures the error was 0.26 eV (30%) in HSE06-D3(BJ), 0.28 eV (33%) in rev-vdW-DF2, 0.48 eV (56%) in RPBE. Of 5 differences over 0.3 eV between those cases, r²SCAN+rVV10 had the right sign in 3, and was off by 0.45 eV (55%) on average. One reference was measured in supercritical CO₂, and one is our slope through two measured rates. No barrier of a metal precursor, or on a nitride, was checked. As a rough test of energies, one molecule's ligand exchanges in r²SCAN+rVV10 released this share of a whole cycle's measured heat, which includes the film's condensation: 72% for Al₂O₃. RPBE has no dispersion term, so can put a state that dispersion binds, as it does a large adsorbed molecule, far too high. The methods' agreement is therefore also counted without it."], "members": [{"member": "HfCl₄", "r²SCAN+rVV10": 1.03, "HSE06-D3(BJ)": 1.05, "rev-vdW-DF2": 0.95, "RPBE": 0.87, "ωB97M-V": 1.04}, {"member": "HfCp₂Cl₂", "note": "Its own record lists a doubt.", "r²SCAN+rVV10": 0.97, "HSE06-D3(BJ)": 1.08, "rev-vdW-DF2": 0.98, "RPBE": 1.03, "ωB97M-V": 1.01}], "agreement": {"margin": 0.03, "all methods but RPBE": {"on_each_member's_sign": {"agree": 2, "disagree": 0}, "on_each_pair's_order": {"agree": 0, "disagree": 0, "too_close_to_tell": 1}}, "all methods": {"on_each_member's_sign": {"agree": 2, "disagree": 0}, "on_each_pair's_order": {"agree": 0, "disagree": 1}}, "HSE06-D3(BJ) against r²SCAN+rVV10": {"on_each_member's_sign": {"agree": 2, "disagree": 0}, "on_each_pair's_order": {"agree": 0, "disagree": 0, "too_close_to_tell": 1}, "mean_difference": 0.065, "mean_absolute_difference_as_percent_of_the_mean_size": 6.5, "mean_absolute_difference_in_changes_between_members_as_percent_of_their_mean_size": 150.0}, "rev-vdW-DF2 against r²SCAN+rVV10": {"on_each_member's_sign": {"agree": 2, "disagree": 0}, "on_each_pair's_order": {"agree": 0, "disagree": 0, "too_close_to_tell": 1}, "mean_difference": -0.035, "mean_absolute_difference_as_percent_of_the_mean_size": 4.5, "mean_absolute_difference_in_changes_between_members_as_percent_of_their_mean_size": 150.0}, "ωB97M-V against r²SCAN+rVV10": {"on_each_member's_sign": {"agree": 2, "disagree": 0}, "on_each_pair's_order": {"agree": 0, "disagree": 0, "too_close_to_tell": 1}, "mean_difference": 0.025, "mean_absolute_difference_as_percent_of_the_mean_size": 2.5, "mean_absolute_difference_in_changes_between_members_as_percent_of_their_mean_size": 50.0}, "RPBE against r²SCAN+rVV10": {"on_each_member's_sign": {"agree": 2, "disagree": 0}, "on_each_pair's_order": {"agree": 0, "disagree": 1}, "mean_difference": -0.05, "mean_absolute_difference_as_percent_of_the_mean_size": 11.0, "mean_absolute_difference_in_changes_between_members_as_percent_of_their_mean_size": 366.7}}}, {"quantity": "the largest rise on the whole way from the reactants to the products, any desorption included, in eV", "methods_and_checks": ["Plane-wave PAW DFT on slabs in the DFT code, with no zero-point terms. A learned potential proposed the structures, r²SCAN+rVV10 converged them, and any other method is a single point on those. This sort of step missed our check against measurements. Against 4 measured apparent activation energies, of silanes with silica's OH and of water with Al–CH₃, with zero-point terms added, r²SCAN+rVV10 was off by 0.27 eV on average (31% of their mean size), and too low in 2. On the same structures the error was 0.26 eV (30%) in HSE06-D3(BJ), 0.28 eV (33%) in rev-vdW-DF2, 0.48 eV (56%) in RPBE. Of 5 differences over 0.3 eV between those cases, r²SCAN+rVV10 had the right sign in 3, and was off by 0.45 eV (55%) on average. One reference was measured in supercritical CO₂, and one is our slope through two measured rates. No barrier of a metal precursor, or on a nitride, was checked. As a rough test of energies, one molecule's ligand exchanges in r²SCAN+rVV10 released this share of a whole cycle's measured heat, which includes the film's condensation: 72% for Al₂O₃. RPBE has no dispersion term, so can put a state that dispersion binds, as it does a large adsorbed molecule, far too high. The methods' agreement is therefore also counted without it."], "members": [{"member": "HfCl₄", "r²SCAN+rVV10": 1.33, "HSE06-D3(BJ)": 1.28, "rev-vdW-DF2": 1.16, "RPBE": 0.88, "ωB97M-V": 1.3}, {"member": "HfCp₂Cl₂", "note": "Its own record lists a doubt.", "r²SCAN+rVV10": 1.27, "HSE06-D3(BJ)": 1.4, "rev-vdW-DF2": 1.22, "RPBE": 1.03, "ωB97M-V": 1.27}], "agreement": {"margin": 0.03, "all methods but RPBE": {"on_each_member's_sign": {"agree": 2, "disagree": 0}, "on_each_pair's_order": {"agree": 0, "disagree": 1}}, "all methods": {"on_each_member's_sign": {"agree": 2, "disagree": 0}, "on_each_pair's_order": {"agree": 0, "disagree": 1}}, "HSE06-D3(BJ) against r²SCAN+rVV10": {"on_each_member's_sign": {"agree": 2, "disagree": 0}, "on_each_pair's_order": {"agree": 0, "disagree": 1}, "mean_difference": 0.04, "mean_absolute_difference_as_percent_of_the_mean_size": 6.9, "mean_absolute_difference_in_changes_between_members_as_percent_of_their_mean_size": 300.0}, "rev-vdW-DF2 against r²SCAN+rVV10": {"on_each_member's_sign": {"agree": 2, "disagree": 0}, "on_each_pair's_order": {"agree": 0, "disagree": 1}, "mean_difference": -0.11, "mean_absolute_difference_as_percent_of_the_mean_size": 8.5, "mean_absolute_difference_in_changes_between_members_as_percent_of_their_mean_size": 200.0}, "ωB97M-V against r²SCAN+rVV10": {"on_each_member's_sign": {"agree": 2, "disagree": 0}, "on_each_pair's_order": {"agree": 0, "disagree": 0, "too_close_to_tell": 1}, "mean_difference": -0.015, "mean_absolute_difference_as_percent_of_the_mean_size": 1.2, "mean_absolute_difference_in_changes_between_members_as_percent_of_their_mean_size": 50.0}, "RPBE against r²SCAN+rVV10": {"on_each_member's_sign": {"agree": 2, "disagree": 0}, "on_each_pair's_order": {"agree": 0, "disagree": 1}, "mean_difference": -0.345, "mean_absolute_difference_as_percent_of_the_mean_size": 26.5, "mean_absolute_difference_in_changes_between_members_as_percent_of_their_mean_size": 350.0}}}, {"quantity": "the saddle's energy from the gas, in eV", "methods_and_checks": ["Plane-wave PAW DFT on slabs in the DFT code, with no zero-point terms. A learned potential proposed the structures, r²SCAN+rVV10 converged them, and any other method is a single point on those. This sort of step missed our check against measurements. Against 4 measured apparent activation energies, of silanes with silica's OH and of water with Al–CH₃, with zero-point terms added, r²SCAN+rVV10 was off by 0.27 eV on average (31% of their mean size), and too low in 2. On the same structures the error was 0.26 eV (30%) in HSE06-D3(BJ), 0.28 eV (33%) in rev-vdW-DF2, 0.48 eV (56%) in RPBE. Of 5 differences over 0.3 eV between those cases, r²SCAN+rVV10 had the right sign in 3, and was off by 0.45 eV (55%) on average. One reference was measured in supercritical CO₂, and one is our slope through two measured rates. No barrier of a metal precursor, or on a nitride, was checked. As a rough test of energies, one molecule's ligand exchanges in r²SCAN+rVV10 released this share of a whole cycle's measured heat, which includes the film's condensation: 72% for Al₂O₃. RPBE has no dispersion term, so can put a state that dispersion binds, as it does a large adsorbed molecule, far too high. The methods' agreement is therefore also counted without it."], "members": [{"member": "HfCl₄", "r²SCAN+rVV10": -0.01, "HSE06-D3(BJ)": 0.1, "rev-vdW-DF2": 0.02, "RPBE": 0.36, "ωB97M-V": 0.02}, {"member": "HfCp₂Cl₂", "note": "Its own record lists a doubt.", "r²SCAN+rVV10": 0.26, "HSE06-D3(BJ)": 0.37, "rev-vdW-DF2": 0.31, "RPBE": 0.73, "ωB97M-V": 0.38}], "agreement": {"margin": 0.03, "all methods but RPBE": {"on_each_member's_sign": {"agree": 1, "disagree": 0, "too_close_to_tell": 1}, "on_each_pair's_order": {"agree": 1, "disagree": 0}}, "all methods": {"on_each_member's_sign": {"agree": 1, "disagree": 0, "too_close_to_tell": 1}, "on_each_pair's_order": {"agree": 1, "disagree": 0}}, "HSE06-D3(BJ) against r²SCAN+rVV10": {"on_each_member's_sign": {"agree": 1, "disagree": 0, "too_close_to_tell": 1}, "on_each_pair's_order": {"agree": 1, "disagree": 0}, "mean_difference": 0.11, "mean_absolute_difference_as_percent_of_the_mean_size": 81.5, "mean_absolute_difference_in_changes_between_members_as_percent_of_their_mean_size": 0.0}, "rev-vdW-DF2 against r²SCAN+rVV10": {"on_each_member's_sign": {"agree": 1, "disagree": 0, "too_close_to_tell": 1}, "on_each_pair's_order": {"agree": 1, "disagree": 0}, "mean_difference": 0.04, "mean_absolute_difference_as_percent_of_the_mean_size": 29.6, "mean_absolute_difference_in_changes_between_members_as_percent_of_their_mean_size": 7.4}, "ωB97M-V against r²SCAN+rVV10": {"on_each_member's_sign": {"agree": 1, "disagree": 0, "too_close_to_tell": 1}, "on_each_pair's_order": {"agree": 1, "disagree": 0}, "mean_difference": 0.075, "mean_absolute_difference_as_percent_of_the_mean_size": 55.6, "mean_absolute_difference_in_changes_between_members_as_percent_of_their_mean_size": 33.3}, "RPBE against r²SCAN+rVV10": {"on_each_member's_sign": {"agree": 1, "disagree": 0, "too_close_to_tell": 1}, "on_each_pair's_order": {"agree": 1, "disagree": 0}, "mean_difference": 0.42, "mean_absolute_difference_as_percent_of_the_mean_size": 311.1, "mean_absolute_difference_in_changes_between_members_as_percent_of_their_mean_size": 37.0}}}, {"quantity": "the adsorption energy, in eV", "methods_and_checks": ["Plane-wave PAW DFT on slabs in the DFT code, with no zero-point terms. A learned potential proposed the structures, r²SCAN+rVV10 converged them, and any other method is a single point on those. This sort of step missed our check against measurements. Against 4 measured apparent activation energies, of silanes with silica's OH and of water with Al–CH₃, with zero-point terms added, r²SCAN+rVV10 was off by 0.27 eV on average (31% of their mean size), and too low in 2. On the same structures the error was 0.26 eV (30%) in HSE06-D3(BJ), 0.28 eV (33%) in rev-vdW-DF2, 0.48 eV (56%) in RPBE. Of 5 differences over 0.3 eV between those cases, r²SCAN+rVV10 had the right sign in 3, and was off by 0.45 eV (55%) on average. One reference was measured in supercritical CO₂, and one is our slope through two measured rates. No barrier of a metal precursor, or on a nitride, was checked. As a rough test of energies, one molecule's ligand exchanges in r²SCAN+rVV10 released this share of a whole cycle's measured heat, which includes the film's condensation: 72% for Al₂O₃. RPBE has no dispersion term, so can put a state that dispersion binds, as it does a large adsorbed molecule, far too high. The methods' agreement is therefore also counted without it."], "members": [{"member": "HfCl₄", "r²SCAN+rVV10": -1.04, "HSE06-D3(BJ)": -0.95, "rev-vdW-DF2": -0.92, "RPBE": -0.51, "ωB97M-V": -1.01}, {"member": "HfCp₂Cl₂", "note": "Its own record lists a doubt.", "r²SCAN+rVV10": -0.71, "HSE06-D3(BJ)": -0.71, "rev-vdW-DF2": -0.68, "RPBE": -0.3, "ωB97M-V": -0.64}], "agreement": {"margin": 0.03, "all methods but RPBE": {"on_each_member's_sign": {"agree": 2, "disagree": 0}, "on_each_pair's_order": {"agree": 1, "disagree": 0}}, "all methods": {"on_each_member's_sign": {"agree": 2, "disagree": 0}, "on_each_pair's_order": {"agree": 1, "disagree": 0}}, "HSE06-D3(BJ) against r²SCAN+rVV10": {"on_each_member's_sign": {"agree": 2, "disagree": 0}, "on_each_pair's_order": {"agree": 1, "disagree": 0}, "mean_difference": 0.045, "mean_absolute_difference_as_percent_of_the_mean_size": 5.1, "mean_absolute_difference_in_changes_between_members_as_percent_of_their_mean_size": 27.3}, "rev-vdW-DF2 against r²SCAN+rVV10": {"on_each_member's_sign": {"agree": 2, "disagree": 0}, "on_each_pair's_order": {"agree": 1, "disagree": 0}, "mean_difference": 0.075, "mean_absolute_difference_as_percent_of_the_mean_size": 8.6, "mean_absolute_difference_in_changes_between_members_as_percent_of_their_mean_size": 27.3}, "ωB97M-V against r²SCAN+rVV10": {"on_each_member's_sign": {"agree": 2, "disagree": 0}, "on_each_pair's_order": {"agree": 1, "disagree": 0}, "mean_difference": 0.05, "mean_absolute_difference_as_percent_of_the_mean_size": 5.7, "mean_absolute_difference_in_changes_between_members_as_percent_of_their_mean_size": 12.1}, "RPBE against r²SCAN+rVV10": {"on_each_member's_sign": {"agree": 2, "disagree": 0}, "on_each_pair's_order": {"agree": 1, "disagree": 0}, "mean_difference": 0.47, "mean_absolute_difference_as_percent_of_the_mean_size": 53.7, "mean_absolute_difference_in_changes_between_members_as_percent_of_their_mean_size": 36.4}}}, {"quantity": "the reaction energy, in eV", "methods_and_checks": ["Plane-wave PAW DFT on slabs in the DFT code, with no zero-point terms. A learned potential proposed the structures, r²SCAN+rVV10 converged them, and any other method is a single point on those. This sort of step missed our check against measurements. Against 4 measured apparent activation energies, of silanes with silica's OH and of water with Al–CH₃, with zero-point terms added, r²SCAN+rVV10 was off by 0.27 eV on average (31% of their mean size), and too low in 2. On the same structures the error was 0.26 eV (30%) in HSE06-D3(BJ), 0.28 eV (33%) in rev-vdW-DF2, 0.48 eV (56%) in RPBE. Of 5 differences over 0.3 eV between those cases, r²SCAN+rVV10 had the right sign in 3, and was off by 0.45 eV (55%) on average. One reference was measured in supercritical CO₂, and one is our slope through two measured rates. No barrier of a metal precursor, or on a nitride, was checked. As a rough test of energies, one molecule's ligand exchanges in r²SCAN+rVV10 released this share of a whole cycle's measured heat, which includes the film's condensation: 72% for Al₂O₃. RPBE has no dispersion term, so can put a state that dispersion binds, as it does a large adsorbed molecule, far too high. The methods' agreement is therefore also counted without it."], "members": [{"member": "HfCl₄", "r²SCAN+rVV10": 0.22, "HSE06-D3(BJ)": 0.26, "rev-vdW-DF2": 0.19, "RPBE": 0.14, "ωB97M-V": 0.24}, {"member": "HfCp₂Cl₂", "note": "Its own record lists a doubt.", "r²SCAN+rVV10": 0.5, "HSE06-D3(BJ)": 0.63, "rev-vdW-DF2": 0.48, "RPBE": 0.53, "ωB97M-V": 0.55}], "agreement": {"margin": 0.03, "all methods but RPBE": {"on_each_member's_sign": {"agree": 2, "disagree": 0}, "on_each_pair's_order": {"agree": 1, "disagree": 0}}, "all methods": {"on_each_member's_sign": {"agree": 2, "disagree": 0}, "on_each_pair's_order": {"agree": 1, "disagree": 0}}, "HSE06-D3(BJ) against r²SCAN+rVV10": {"on_each_member's_sign": {"agree": 2, "disagree": 0}, "on_each_pair's_order": {"agree": 1, "disagree": 0}, "mean_difference": 0.085, "mean_absolute_difference_as_percent_of_the_mean_size": 23.6, "mean_absolute_difference_in_changes_between_members_as_percent_of_their_mean_size": 32.1}, "rev-vdW-DF2 against r²SCAN+rVV10": {"on_each_member's_sign": {"agree": 2, "disagree": 0}, "on_each_pair's_order": {"agree": 1, "disagree": 0}, "mean_difference": -0.025, "mean_absolute_difference_as_percent_of_the_mean_size": 6.9, "mean_absolute_difference_in_changes_between_members_as_percent_of_their_mean_size": 3.6}, "ωB97M-V against r²SCAN+rVV10": {"on_each_member's_sign": {"agree": 2, "disagree": 0}, "on_each_pair's_order": {"agree": 1, "disagree": 0}, "mean_difference": 0.035, "mean_absolute_difference_as_percent_of_the_mean_size": 9.7, "mean_absolute_difference_in_changes_between_members_as_percent_of_their_mean_size": 10.7}, "RPBE against r²SCAN+rVV10": {"on_each_member's_sign": {"agree": 2, "disagree": 0}, "on_each_pair's_order": {"agree": 1, "disagree": 0}, "mean_difference": -0.025, "mean_absolute_difference_as_percent_of_the_mean_size": 15.3, "mean_absolute_difference_in_changes_between_members_as_percent_of_their_mean_size": 39.3}}}]}